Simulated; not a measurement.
{"formula": "YCoSi", "space_group": "I4/mmm", "property": "magnetocrystalline anisotropy and orbital moments", "method": {"name": "r²SCAN with spin–orbit coupling, in the projected form, by second variation, summed by tetrahedra, without the spins' canting", "program": "dft", "known_error": "On 20 ferromagnetic metals in our tests, given their measured structures and orders, it had the measured easy direction for 16 and the anisotropy constant within a factor of two for 10, but another order can reverse its sign. r²SCAN has no unique form for spins that can tilt. On 60 random magnets with small cells, in the DFT code but with smearing, older PAW data and coarser k-meshes, the spin–orbit part in its multicollinear form, which we trust less, differed from the projected form's by a median of 21%, and had the other sign for 6."}, "notes": ["The anisotropy is for 0 K, and includes the dipolar energy. We haven't tested the orbital moments against measurements.", "The remaining notes are on the crystal's structure and ground state.", "r²SCAN can give a metal moments that are too large, or that the real one lacks, and can choose the wrong order."], "caution": "The crystal's structure or ground state is in some doubt; see the notes after the results.", "values": {"anisotropy_constant_MJ_per_m3": -0.1, "anisotropy_energy_meV_per_magnetic_atom": -0.034, "easy_plane_at_right_angles_to": "c", "direction_is_clear_of_the_k_point_error": true, "orbital_moments_μB": {"spins along c": {"Y": -0.005, "Co": 0.033}, "spins along a": {"Y": -0.005, "Co": 0.029}}}, "structure": {"cell": {"a": 4.041, "c": 13.101}, "sites": [["Y", "4e", 0, 0, 0.1509], ["Co", "4c", 0, 0.5, 0], ["Si", "4e", 0, 0, 0.4029]], "relaxed_in": "r²SCAN", "starting_structure": "a calculated one from the Alexandria database"}, "ground_state": {"method": "r²SCAN", "program": "dft", "energy_above_hull_meV_per_atom": null, "magnetic_order": "antiferromagnetic", "kind_of_order_is_decided_in_this_method": false}, "notes_on_the_results": {"notes": ["In the calculated order, spins are parallel out to 6.39 Å, and opposed in half of the Co–Co pairs at 6.55 Å and in half at 7.15 Å. The real crystal's pattern can be another.", "Spin–orbit coupling is added to the collinear state by second variation. In r²SCAN the spin moments within atomic spheres are Y ±0.07, Co ±0.90 μB.", "The spins lie in the plane at right angles to c. Along c they cost 0.0335 meV per magnetic atom more, so K = −0.100 MJ/m³, to within about 0.002 from the k-points and how they are summed.", "In meV per magnetic atom, the energy along a less that along c is made of −0.0244 from spin–orbit coupling in second variation with smearing, −0.0007 from removing the smearing and −0.0084 from the dipolar fields between the atoms (without a sample's shape). Half the change in each element's spin–orbit energy is Y +0.0091, Co −0.0343, Si +0.0016. That splits what two elements cause together equally between them, and would add up to the first part if second order were exact.", "Orbital moments are means over a site's atoms, projected on orthogonalised (Löwdin) atomic orbitals, in second variation, and positive where parallel to the atom's spin.", "The dipolar part is summed over the spin density of the run without spin–orbit coupling. It leaves out each atom's field on itself, taking an atom to be all the points that lie nearest to it. With touching spheres as the atoms, it would be −0.0077 meV per magnetic atom, in place of −0.0084.", "In its projected form, r²SCAN sees the spin density only along the direction that is being tested, so a tilt of the spins away from that direction has no exchange field. Symmetry lets the spins cant when they lie along some of these directions. The projected form leaves out the energy of that canting, which can exceed the whole anisotropy, and reverse its sign.", "The finest k-mesh has 784 points. The directions' energies are summed on it by tetrahedra, which have no smearing but converge more slowly with the k-mesh. The density, the spin and orbital moments and the elements' shares have a Gaussian smearing of 0.1 eV. The PAW data and the cutoff, of 561 eV, are the defaults of the DFT code.", "The remaining notes are on the crystal's structure and ground state.", "The magnetic order is undecided, since the lowest states are too close to rank with confidence.", "The energy above the hull isn't given."]}, "run_times": {"this_property": ["r²SCAN single point (24 atoms, 98 k-points, spin-polarised): 27 s on 8 vCPUs (Intel Xeon).", "NumPy and SciPy, dipolar sum over the spin density: 10 s on 8 vCPUs (Intel Xeon).", "r²SCAN single point with force-theorem magnetic anisotropy, continued from the converged state, 2 runs (24 atoms, 98 k-points, spin-polarised): 2.2 min and 6.5 min (784-point k-mesh for the non-self-consistent bands) on 8 vCPUs (Intel Xeon).", "Together these used 75 vCPU-minutes."]}}